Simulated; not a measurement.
{"material": "amorphous B₆₀Si₄₀ oxide", "family": "silicate glasses and oxynitrides", "design": {"base": "B", "second": "Si", "second_percent": 40, "third": null, "third_percent": 0, "fourth": null, "fourth_percent": 0, "nitrogen": 0}, "nominal_atomic_percent": {"B": 22.22, "O": 62.96, "Si": 14.81}, "method": "One cell of this glass, which learned potentials quenched from the melt and DFT then relaxed. One cell's values scatter about the glass's. Springs kept the hot anions from pairing. So fast a quench leaves more disorder than a real glass has, and the composition may really crystallise or unmix. VASP then calculated the cells in r²SCAN+rVV10 at one k-point, without spin. A cell counts as relaxed if no force is over 0.15 eV/Å. A learned potential proposes how the ions follow a strain or a field, and directions in which it slides are pinned. That can leave one cell's modulus a fifth too high. The moduli are Voigt's averages, an upper bound. Neighbours are counted within 1.32 times the cation's usual distance to its three nearest anions, and their means are over the cations. The mean bond length averages each kind of bond's median. The formation energy is from the elements' crystals and molecules, whose runs had their own cutoff and k-meshes, with no correction. The electrons' responses are plain r²SCAN's. The spectrum is of independent electrons on a finer mesh, with the empty bands raised by HSE06's shift. Tauc's line is fitted where α is 30,000 to 200,000 per cm, and no gap is given where it ends well below the cells' lowest transitions. The index is at 633 nm, from ε∞ in a finite field, with that spectrum's dispersion.", "check_against_measurements": {"summary": "Against measurements on dense films and bulk glasses of oxides and oxynitrides, this method's mean error, and its root-mean-square error in a change, were: density 1% low and 5% (45 cases); Young's modulus 18% low and 21% (29 cases); index 1% high and 3% (34 cases); dielectric constant κ 3% low and 37% (76 cases); Tauc gap 13% low and 23% (31 cases, and 1 with no value). Over amorphous materials of all sorts, they were 1% high and 2% for 50 bond lengths, and 1% high and 13% for 53 coordination numbers. No formation energy or thermal conductivity was compared.", "properties": {"density": {"bar": "met", "least_change_taken_as_resolved": "12%"}, "Young's modulus": {"bar": "missed, with an error in a change of 21% (23% among films), against a bar of 11% and 64% for predicting no change", "least_change_taken_as_resolved": "26%"}, "refractive index": {"bar": "missed, with an error in a change of 4.1% among films, against a bar of 3.5% and 19% for predicting no change", "least_change_taken_as_resolved": "7%"}, "dielectric constant κ": {"bar": "missed, with an error in a change of 37% (45% among films), against a bar of 15% and 90% for predicting no change", "least_change_taken_as_resolved": "57%"}, "Tauc gap": {"bar": "missed, with an error in a change of 23%, against a bar of 9% and 39% for predicting no change", "least_change_taken_as_resolved": "26%"}, "mean bond length": {"bar": "missed, with an error in a change of 2.7% among films, against a bar of 2% and 22% for predicting no change", "least_change_taken_as_resolved": "4%"}, "mean coordination number": {"bar": "missed, with an error in a change of 13% (15% among films), against a bar of 10% and 69% for predicting no change", "least_change_taken_as_resolved": "17%"}}}, "atoms_in_the_cell": {"B": 22, "O": 61, "Si": 14}, "density_g_per_cm3": 1.973, "youngs_modulus_gpa": 34.636, "mean_coordination": 3.389, "mean_bond_length_angstrom": 1.481, "formation_energy_ev_per_atom": -2.722, "bulk_modulus_gpa": 22.887, "shear_modulus_gpa": 13.879, "failures": [], "structure_from_the_learned_potential": {"cubic_cell_side_angstrom": 11.024, "positions_angstrom": {"B": [[4.177, 4.248, 3.217], [0.892, 5.339, 10.188], [10.489, 8.753, 7.452], [5.53, 3.145, 6.15], [4.723, 5.603, 6.622], [9.492, 1.727, 6.325], [6.655, 9.794, 6.496], [2.176, 0.722, 5.194], [6.636, 7.578, 8.792], [6.788, 2.809, 9.356], [10.912, 0.614, 4.407], [8.15, 9.155, 4.664], [5.21, 10.3, 0.86], [9.123, 2.333, 8.707], [7.463, 2.342, 4.801], [3.237, 0.723, 0.533], [0.125, 2.938, 9.874], [1.855, 9.714, 10.663], [1.173, 10.032, 8.295], [10.835, 5.014, 5.273], [2.813, 2.715, 1.922], [1.861, 1.418, 8.727]], "O": [[3.092, 10.907, 5.715], [1.191, 0.226, 4.375], [10.016, 5.776, 4.494], [7.405, 6.075, 4.463], [5.062, 6.403, 5.581], [3.009, 2.154, 8.582], [5.114, 2.002, 6.747], [7.531, 8.941, 5.852], [2.282, 2.09, 5.365], [5.41, 9.915, 6.005], [7.914, 10.313, 3.983], [0.735, 9.205, 7.282], [3.809, 6.881, 1.211], [7.089, 10.446, 7.625], [7.788, 8.277, 8.996], [9.585, 9.735, 7.733], [3.294, 4.27, 4.283], [8.528, 8.7, 0.805], [1.085, 9.492, 9.557], [0.648, 4.131, 4.667], [1.686, 0.236, 8.032], [6.369, 10.192, 0.17], [0.818, 1.854, 9.469], [6.304, 3.046, 5.014], [1.629, 6.047, 0.07], [3.94, 3.475, 2.11], [8.509, 6.141, 10.797], [10.417, 1.055, 5.6], [1.792, 2.717, 2.829], [4.726, 9.25, 1.558], [5.129, 4.312, 6.73], [4.396, 0.039, 8.153], [6.6, 6.238, 8.952], [5.513, 2.31, 9.336], [9.776, 2.908, 9.763], [8.952, 5.244, 8.384], [10.148, 0.526, 3.289], [9.844, 1.934, 7.623], [7.758, 1.825, 3.566], [8.315, 2.245, 5.869], [7.773, 2.134, 8.702], [1.997, 8.695, 0.545], [10.108, 7.451, 7.355], [0.732, 4.017, 10.44], [10.859, 5.062, 6.631], [2.675, 1.907, 0.845], [8.738, 6.512, 2.267], [5.305, 4.989, 3.263], [9.011, 8.209, 4.195], [6.426, 7.183, 0.942], [2.489, 10.903, 10.783], [5.514, 8.219, 8.409], [7.092, 3.989, 9.978], [8.327, 0.242, 1.504], [4.527, 0.456, 0.862], [3.32, 7.536, 9.685], [5.455, 7.541, 3.318], [3.957, 6.149, 7.613], [0.403, 5.953, 9.065], [3.361, 8.811, 7.313], [8.548, 10.588, 9.949]], "Si": [[5.112, 7.688, 1.746], [2.667, 7.275, 0.116], [8.808, 6.631, 3.875], [1.973, 3.305, 4.333], [4.524, 1.653, 8.229], [3.996, 7.642, 8.236], [5.823, 6.221, 4.179], [10.328, 5.943, 7.88], [4.033, 10.21, 6.813], [7.967, 10.167, 0.381], [8.544, 0.48, 3.082], [7.831, 5.361, 9.554], [8.226, 9.79, 8.577], [8.055, 7.149, 0.952]]}}, "structure_relaxed_by_dft": {"cubic_cell_side_angstrom": 11.059, "positions_angstrom": {"B": [[4.175, 4.209, 3.209], [0.933, 5.28, 10.145], [10.571, 8.724, 7.461], [5.557, 3.251, 6.151], [4.764, 5.734, 6.562], [9.437, 1.67, 6.447], [6.756, 9.883, 6.563], [2.166, 0.757, 5.327], [6.693, 7.662, 8.843], [6.758, 2.869, 9.457], [10.925, 0.561, 4.552], [8.188, 9.151, 4.708], [5.273, 10.368, 0.73], [9.082, 2.251, 8.864], [7.484, 2.318, 4.859], [3.232, 0.67, 0.487], [0.105, 2.87, 9.928], [1.805, 9.7, 10.664], [1.179, 10.038, 8.279], [10.82, 5.004, 5.228], [2.802, 2.626, 1.975], [1.831, 1.383, 8.763]], "O": [[3.204, 0.015, 5.767], [1.173, 0.176, 4.585], [9.922, 5.697, 4.472], [7.321, 6.125, 4.466], [4.923, 6.51, 5.455], [2.955, 2.163, 8.646], [5.023, 2.186, 6.801], [7.596, 8.991, 5.92], [2.153, 2.136, 5.493], [5.513, 10.051, 6.072], [7.961, 10.297, 3.999], [0.78, 9.189, 7.263], [3.825, 6.909, 1.116], [7.22, 10.525, 7.688], [7.838, 8.362, 9.085], [9.681, 9.707, 7.782], [3.344, 4.191, 4.319], [8.586, 8.739, 0.832], [1.036, 9.514, 9.546], [0.686, 4.233, 4.599], [1.705, 0.211, 8.033], [6.497, 10.3, 0.156], [0.767, 1.763, 9.511], [6.316, 3.017, 5.019], [1.667, 6.008, 11.039], [3.919, 3.421, 2.112], [8.571, 6.197, 10.805], [10.361, 1.003, 5.713], [1.815, 2.626, 2.921], [4.748, 9.291, 1.366], [5.307, 4.491, 6.658], [4.471, 0.142, 8.199], [6.68, 6.314, 8.934], [5.453, 2.457, 9.388], [9.783, 2.842, 9.882], [9.006, 5.232, 8.417], [10.218, 0.464, 3.396], [9.76, 1.828, 7.759], [7.841, 1.79, 3.643], [8.278, 2.224, 5.977], [7.727, 2.081, 8.911], [1.913, 8.658, 0.496], [10.183, 7.423, 7.357], [0.746, 3.964, 10.422], [10.827, 5.012, 6.589], [2.623, 1.793, 0.92], [8.653, 6.526, 2.27], [5.262, 5.018, 3.208], [9.013, 8.173, 4.237], [6.45, 7.246, 0.815], [2.482, 10.863, 10.803], [5.557, 8.313, 8.501], [7.112, 4.069, 10.009], [8.443, 0.241, 1.554], [4.566, 0.473, 0.679], [3.297, 7.609, 9.661], [5.469, 7.589, 3.185], [4.053, 6.265, 7.602], [0.455, 5.875, 9.005], [3.442, 8.937, 7.338], [8.714, 10.631, 10.016]], "Si": [[5.125, 7.737, 1.613], [2.652, 7.278, 0.048], [8.751, 6.615, 3.88], [1.968, 3.306, 4.388], [4.496, 1.763, 8.282], [4.046, 7.746, 8.253], [5.756, 6.281, 4.095], [10.375, 5.902, 7.861], [4.121, 10.341, 6.858], [8.084, 10.229, 0.403], [8.617, 0.447, 3.142], [7.877, 5.415, 9.568], [8.343, 9.844, 8.645], [8.078, 7.194, 0.922]]}}, "run_times": ["melt and quench on the learned potential PET-MAD-S 1.6, 4 runs (100 atoms): 7,244 to 7,399 s each on 4 vCPUs (AMD EPYC).", "r²SCAN+rVV10 relaxation in VASP, 6 runs (97 to 100 atoms): 452 to 951 s each on 16 vCPUs (AMD EPYC, Intel Xeon).", "r²SCAN response to a field in VASP, 4 runs (97 to 100 atoms): 725 to 1,238 s each on 16 vCPUs (AMD EPYC, Intel Xeon).", "r²SCAN response to a field in VASP (again, by damped steps, as the Born charges had missed their sum rule), 3 runs (97 to 100 atoms): 1,096 to 2,250 s each on 16 vCPUs (AMD EPYC, Intel Xeon).", "r²SCAN+rVV10 force constants in VASP, 4 runs (97 to 100 atoms): 443 to 661 s each on 16 vCPUs (AMD EPYC, Intel Xeon).", "r²SCAN+rVV10 elastic constants in VASP, 5 runs (97 to 100 atoms): 650 to 1,153 s each on 16 vCPUs (AMD EPYC, Intel Xeon).", "HSE06 levels in VASP, 4 runs (97 to 100 atoms): 75 to 159 s each on 16 vCPUs (AMD EPYC, Intel Xeon).", "r²SCAN optical spectrum in VASP, 4 runs (97 to 100 atoms): 413 to 662 s each on 16 vCPUs (AMD EPYC, Intel Xeon).", "melt and quench on the learned potential PET-MAD-S 1.6 (with VASP's single points, to correct its pressure), 2 runs (97 atoms): 5,304 to 5,675 s each on 4 vCPUs (Intel Xeon).", "r²SCAN+rVV10 elastic constants in VASP, with no result: 656 s on 16 vCPUs (AMD EPYC)."]}